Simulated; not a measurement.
{"formula": "ZnS", "space_group": "R3m", "property": "point defect", "of": {"defect": "Li on Zn's site", "site": ["Zn", "3a", 0, 0, 0]}, "method": {"name": "HSE06 supercell at one k-point, with the atoms held where r²SCAN left them after a search in PBEsol, and corrected for its size", "program": "VASP 6.6.1, with our DFT code for the band gap and the permittivities, and pydefect 0.10.1 for the correction", "known_error": "Only two deep acceptors' levels were checked, which were 0.06 and 0.13 eV deeper than measured; it binds localised holes less deeply than our study in r²SCAN, by up to 2 eV in the widest gaps."}, "notes": ["This Li has no valence electron left to give once the defect's charge is −1, so at +1 the further holes are on the host's atoms, some of which may have formed a new bond. Only the nearest neighbours are listed, so longer bonds may be left out.", "The remaining notes are on the crystal's structure and ground state.", "The gap in r²SCAN is typically 20 to 30% too narrow, by our tests."], "caution": "Some of these results are doubtful; see the notes after them.", "values": {"host_band_gap_eV": 3.42, "stable_charges": null, "transition_levels": [{"charges": "+1/0", "above_valence_band_eV": null, "below_conduction_band_eV": null}, {"charges": "0/-1", "above_valence_band_eV": null, "below_conduction_band_eV": null}]}, "structure": {"cell": {"a": 3.807, "c": 46.802}, "sites": [["Zn", "3a", 0, 0, 0], ["Zn", "3a", 0, 0, 0.1334], ["Zn", "3a", 0, 0, 0.2667], ["Zn", "3a", 0, 0, 0.4001], ["Zn", "3a", 0, 0, 0.5335], ["S", "3a", 0, 0, 0.0499], ["S", "3a", 0, 0, 0.1833], ["S", "3a", 0, 0, 0.3166], ["S", "3a", 0, 0, 0.45], ["S", "3a", 0, 0, 0.5834]], "relaxed_in": "r²SCAN", "starting_structure": "a measured one from the Crystallography Open Database"}, "ground_state": {"method": "r²SCAN", "program": "our DFT code", "energy_above_hull_meV_per_atom": 0, "magnetic_order": "none"}, "notes_on_the_results": {"notes": ["Charges from +1 to −1 were calculated, in a supercell of 70 atoms whose images lie 10.1 Å apart. There, at one k-point, VASP relaxed ten defect structures with PBEsol, and then, with r²SCAN, the best at each charge that the defect held. A relaxation stops, often at its first step in the second functional, once it is predicted to gain under 4 meV more in the first or 8 meV in the second, and that gain is counted. One that runs out of steps may have up to 50 meV left. The size correction (after Kumagai and Oba) uses a static permittivity of 8.3 to 8.7 by axis. Of three sites it is on the one that is lowest at a charge of −1, by 0.00 and 0.01 eV in PBEsol. Its other charges were started only there, and on another site its levels may differ. Of the five sites that Zn has, only three were calculated.", "VASP then ran HSE06 on four of the defect's structures and on the perfect cell, with the atoms held. Those are the states that were stable in r²SCAN or might become so, and the hybrid hasn't tested any other charge. The valence-band top is the perfect cell's highest level, moved by r²SCAN's step from its k-point to the true top, and the gap of 3.4 eV is HSE06's by our DFT code.", "As the Fermi level rises through the gap, the defect's charge seems to go from +1 to 0, then −1. (+1/0) isn't settled: at a charge of 0, the study in r²SCAN traps its hole, and the hybrid binds it less than that study does, and by under 0.6 eV if at all, on a structure from that study. The charge of +1 may not be stable at all, since the state at a charge of 0 may lie lower. (0/−1) isn't settled: at a charge of 0, the study in r²SCAN traps its hole, and the hybrid binds it less than that study does, and by under 0.6 eV if at all, on a structure from that study. Whatever that state's energy, the charges +1 and −1 cross 0.15 eV above the valence-band top and 3.28 eV below the conduction-band bottom, so the acceptor level is at least that deep.", "Counting from the valence-band top, the study from r²SCAN's energies, in the same gap, has (0/−1) at 0.42 eV.", "At a charge of −1, it has 4 S at 2.37 Å, where Zn had 4 S at 2.33 Å. At a charge of +1, it has 4 S at 2.24 to 2.37 Å, where Zn had 4 S at 2.33 Å, and lies 0.5 Å off the site, and 2 S atoms have moved 0.9 Å off their sites.", "The study in r²SCAN traps a hole 0.42 eV from the valence-band top, at a charge of 0. Methods can differ by half an eV or more on such a carrier, even on one structure.", "These further numbers aren't settled. A state at a charge of 0 isn't counted, since a carrier is bound less than in the study in r²SCAN. If it is counted, then by HSE06's own states, at +1, 0 and −1, (+1/0) lies 0.06 eV above the valence-band top, and (0/−1) lies 0.23 eV above the valence-band top.", "No starting structure put a second hole into the first one's distortion, so a state with two may lie lower than any here, which would deepen its level or add one.", "HSE06 often makes so wide a gap too narrow, by a few tenths of an eV or, in the widest, by over 2 eV, so levels may lie further from one edge or both than is given, and one just inside the true gap may be missed.", "Another form of this crystal is 2 meV per atom lower, so this one may be unstable to a distortion that this supercell can't hold."]}, "run_times": {"this_property": ["Our DFT code, r²SCAN single point (10 atoms, 64 k-points): 6 s on 4 vCPUs (Intel Xeon).", "Our DFT code, HSE06 single point (10 atoms, 64 k-points): 31 s on 16 vCPUs (Intel Xeon).", "Our DFT code, r²SCAN single point with band energies (10 atoms, 121 k-points, bands at 4 k-points): 17 s on 4 vCPUs (Intel Xeon).", "Our DFT code, r²SCAN DFPT Γ-point phonons, permittivity and Born charges with their ground state (10 atoms, 100 k-points, 240-point k-mesh for the field's response in a reduced basis): 8.2 min on 16 vCPUs (Intel Xeon).", "pydefect, finite-size charge corrections, 15 runs: 2 to 3 s each on 4 vCPUs (AMD EPYC), summing to 36 s.", "Its runs, timed or not, include those on the perfect crystal, and the semilocal search for the defect's structures."]}}